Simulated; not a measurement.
{"formula": "Na2MnUN4", "space_group": "P2/m", "property": "band gap", "method": {"name": "HSE06, without phonons or spin–orbit coupling", "program": "dft", "known_error": "In our tests on 44 magnetic insulators of 3d metals, HSE06 missed the measured gap, mostly an edge of absorption, by 0.7 eV on average, and was usually too wide."}, "notes": ["Whether the gap is direct is judged in the zone of the magnetic cell, which is twice as large as the crystal's primitive cell and folds its bands.", "HSE06 with spin–orbit coupling isn't set up here for magnets.", "Spin–orbit coupling, which is left out, may change this gap.", "The remaining notes are on the crystal's structure and ground state.", "One of its competing phases is an azide, and r²SCAN makes azides too stable beside N₂. So an azide can seem stable though the real one would release energy by giving off N₂.", "In our tests against measurement, r²SCAN bound U₂N₃ too strongly, by 0.12 to 0.15 eV per atom, though it had UN's formation energy right.", "r²SCAN can choose the wrong magnetic order, or give one to a crystal that really has none."], "values": {"band_gap_eV": 1.35, "gap_type": "indirect", "least_direct_gap_eV": 1.55, "band_gap_with_spin_orbit_eV": null}, "structure": {"cell": {"a": 5.32, "b": 3.336, "c": 5.879, "beta": 107.4}, "sites": [["Na", "1a", 0, 0, 0], ["Na", "1e", 0.5, 0.5, 0], ["Mn", "1f", 0, 0.5, 0.5], ["U", "1g", 0.5, 0, 0.5], ["N", "2m", 0.2202, 0, 0.6864], ["N", "2n", 0.259, 0.5, 0.3105]], "relaxed_in": "r²SCAN", "starting_structure": "a calculated one from the Alexandria database"}, "ground_state": {"method": "r²SCAN", "program": "dft", "energy_above_hull_meV_per_atom": 9, "band_gap_eV": 0.67, "band_gap_with_spin_orbit_eV": 0.55, "magnetic_order": "antiferromagnetic"}, "run_times": {"this_property": ["HSE06 single point with band energies (16 atoms, 36 k-points, bands at 7 k-points, spin-polarised): 4.8 min on 16 vCPUs (Intel Xeon)."]}}